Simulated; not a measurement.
{"film": "amorphous In–Ga–Zn oxide (In:Ga:Zn = 3:2:1)", "defect": "an added H₂ molecule", "series": "H₂ molecules in amorphous In–Ga–Zn oxide (In:Ga:Zn = 3:2:1), from site to site", "method": "Plane-wave PAW DFT in our DFT code, at the one k-point (¼, ¼, ¼) and at the film's own fixed lattice. r²SCAN found the structures, with the middle of a smooth cutoff at 330 eV in the searches and then at 540 eV. HSE06, DD-PBE0 and HISS are single points at those structures, at 510 eV. DD-PBE0 has 1/ε∞ = 0.267 of exact exchange, by the film's calculated ε∞, and HISS is a double range-separated hybrid. An even number of electrons was relaxed without spin, and then tested for a lower magnetic state in r²SCAN, but in the hybrids only at saddles with a narrow gap. \"HSE06, relaxed\" is no single point, but has each structure converged again in HSE06. At each charge DFT relaxed starting structures about the site, and for a full shell that stayed there a learned potential proposed more. The lowest form at the site was taken, which needn't be the lowest in the cell. Where hops were searched, it then settled, step by step, into any lower minimum that it reaches with its electrons kept, either over less than 0.2 eV or, if that minimum is no hop away, by a way no higher than its lowest hop. Values are for the settled form unless they say otherwise. Only intact H₂ was searched, and a split pair may lie lower. Its turning is treated as a harmonic vibration, which is crude in a wide void. A formation energy has the Fermi level at the conduction edge, counts O from ½O₂ and H from ½H₂ at rest, and has Kumagai and Oba's correction for a charge's images. A level (q/q′) is the Fermi level at which those charges tie. Levels are counted from the same method's conduction edge in the perfect cell, with its atoms at rest, so a negative one is in the gap and a positive one in the band. That edge is at Γ, from a 2×2×2 mesh. Electrons that spread over more than a quarter of the atoms are the band's, and give no value. Atoms' shares and charges, lengths and harmonic wavenumbers are r²SCAN's. A free energy adds the ideal gas and three modes for each atom that comes or goes, and no other change in the film's vibrations or edges. To see whether the glass itself had relaxed, each full shell's form was undone, with any missing O put back in the best of up to 25 holes. A form one hop away wasn't, and may include such a gain. It's the end of one of the lowest few hops, and others may end lower. In, Ga and Zn count as bonded to O within 2.65, 2.35 and 2.5 Å, and to H within 2.45, 2.2 and 2.25. A bond to O is broken or made if it passes that by 0.15 Å on both sides. Coordinates are in Å from the O, the vacant site, the H or the middle of two H.", "film's_making": "The film is modelled by 8 cubic, periodic and stoichiometric cells of 174 atoms, with no surface and no hydrogen of their own. A learned potential cooled each from a melt, at 10 K/ps from 1,900 to 700 K, at no pressure. r²SCAN relaxed the cells to zero pressure, though a cube keeps a shear stress of about 1 GPa, and aged them: it put a vacancy (neutral, and +2) or a proton at each O, or a hydride beside each metal atom, relaxed, undid that and relaxed again, and kept any form that was over 0.04 eV lower with no O–O or metal–metal bond. A wider search can still find lower ones. A sputtered or ALD film isn't made so, and its structure may differ.", "known_errors": "At 34 sites r²SCAN's search was repeated with twice the effort and another seed. Of their 60 forms, 49 kept their energy within 0.05 eV. Seven came out lower, by up to 0.4 eV (about 30% of r²SCAN's gap), and four higher, by up to 0.75. Forms in five compositions were relaxed again in cells eight times as large, in r²SCAN at the lower cutoff and with no new search. Some bare vacancies then gave their electrons to the band, and fell by 0.4 to 1.5 eV (30% of r²SCAN's gap or more), so the small cell can hold forms that a film wouldn't. They were all three neutral ones whose filled level lay within 0.3 eV of the conduction edge, three of 13 from there to 0.7, and seven of nine at +1 within 0.6, but none of 13 deeper forms. With electrons kept at the defect, 39 levels moved by 0.05 eV (root mean square; 4% of that gap), and 81 formation energies by 0.06, but 20 others, in which more than five atoms move over 0.5 Å, by 0.18 (15%). At the same structures, 16 r²SCAN levels differed in VASP by 0.04 eV, and 40 formation energies by 0.07 (root mean squares; 3 and 5% of the gap). From each method's conduction edge, 29 levels lay on average 0.57 eV higher in r²SCAN than in the RPA with G₀W₀'s edge, and 0.40 higher in HSE06 (19 and 14% of G₀W₀'s gap). DD-PBE0's and HISS's differed from the RPA's by 2 and 5% of it (root mean squares), though their gaps are 17% wider.", "lab_check": "We found no measured energy of H₂ in such a film, so that is unchecked. In crystalline ZnO, r²SCAN's harmonic H–H stretch was 1.4% under the one that measured lines imply.", "cell": {"atoms": "In36 Ga24 Zn12 O102", "side_Å": 13.08, "film's_density_g/cm³": 6.15}, "site": "cell 8, site 127, an O that was chosen beside its cell's widest void", "cell's_gap_eV": {"r²SCAN": 1.42, "HSE06": 2.54, "DD-PBE0": 3.39, "HISS": 3.45, "HSE06, relaxed": 2.6}, "charges": [{"charge": "0", "starting_structures": "33, of which 6 went to another place or bonding", "hydrogen_is": "H₂", "hydrogen": [{"nearest_O_Å": 2.244, "other_H_Å": 0.75, "Bader_charge_e": -0.06}, {"nearest_O_Å": 1.998, "other_H_Å": 0.75, "Bader_charge_e": 0.03}], "from_the_chosen_site_Å": 2.11, "film's_change": {"furthest_move": "O by 0.25 Å"}, "atoms_within_3.5_Å_xyz": "H -0.14 -0.34 0.07; H 0.14 0.34 -0.07; O 0.20 2.26 -0.63; O 0.83 -2.36 0.23; Ga 2.11 -1.36 0.95; O -2.41 -1.51 0.26; O 1.65 -0.21 2.33; In -0.78 2.58 1.15; O -1.21 1.01 2.54; In -1.53 1.84 -1.84; O -2.46 1.76 0.04; O -1.26 -0.11 -2.76; Ga -0.02 -0.26 3.09; O 1.34 -1.66 -2.42; O 3.20 -0.46 -0.24; In -0.98 -2.93 1.08; In -1.89 -1.83 -1.95; In -2.89 -0.16 1.88; O -0.71 -1.93 2.82", "H's_wavenumbers_cm⁻¹": [4229, 674, 615, 527, 334, 232], "formation_energy_eV": {"r²SCAN": 0.33, "HSE06": 0.42, "DD-PBE0": 0.4, "HISS": 0.32, "HSE06, relaxed": 0.42}, "to_add_for_a_free_energy_eV": {"for its H, against 0.05 bar of H₂": {"100 °C": 0.61, "250 °C": 0.82, "400 °C": 1.03}}}], "note_on_the_runs": "A run of rough relaxations has up to four, with the time of all and the steps of the longest.", "run_times": ["rough r²SCAN relaxations of a search, in our DFT code, 11 runs (174 to 176 atoms): 241 to 1,727 s each on 4 vCPUs (AMD EPYC, Intel Xeon).", "relaxations with a learned potential, and not DFT (176 atoms): 6 s on one shared H100.", "r²SCAN relaxation and single point, in our DFT code, 2 runs (174 to 176 atoms): 234 to 527 s each on 8 vCPUs (AMD EPYC, Intel Xeon).", "single points in HSE06, DD-PBE0, HISS, with the search for lower states, in our DFT code, 2 runs (174 to 176 atoms): 42 to 61 s each on one H100.", "HSE06 relaxation and single point, in our DFT code, 2 runs (174 to 176 atoms): 24 to 25 s each on one H100.", "r²SCAN force constants by finite differences, in our DFT code (176 atoms): 853 s on 8 vCPUs (Intel Xeon).", "the molecule H₂ in each method, in our DFT code (2 atoms): 179 s on 8 vCPUs (AMD EPYC).", "single points in r²SCAN, HSE06, DD-PBE0, HISS, with the search for lower states, in our DFT code (174 atoms): 135 s on one H100.", "single points in HSE06, with the search for lower states, in our DFT code (174 atoms): 41 s on one H100."]}